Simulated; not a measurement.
{"formula": "RhSnSbO6", "space_group": "P4_2nm", "property": "band gap", "method": {"name": "HSE06, without phonons or spin–orbit coupling, but for the values that name the coupling", "program": "dft"}, "notes": ["If this gap lies between the filled and the empty d levels of Rh, excitations within that shell can absorb light far below it.", "The change that spin–orbit coupling makes to the gap is from HSE06 made self-consistent with it."], "values": {"band_gap_eV": 2.65, "gap_type": "indirect", "valence_top_at": "A", "conduction_bottom_at": "Γ", "least_direct_gap_eV": 2.8, "least_direct_gap_at": "Γ", "band_gap_with_spin_orbit_eV": 2.65, "least_direct_gap_with_spin_orbit_eV": 2.76}, "structure": {"cell": {"a": 4.673, "c": 9.451}, "sites": [["Rh", "2a", 0, 0, 0], ["Sn", "2a", 0, 0, 0.3331], ["Sb", "2a", 0, 0, 0.6657], ["O", "4c", 0.1891, 0.1891, 0.8299], ["O", "4c", 0.193, 0.193, 0.5037], ["O", "4c", 0.1972, 0.1972, 0.1659]], "relaxed_in": "r²SCAN", "starting_structure": "a calculated one from the Alexandria database"}, "ground_state": {"method": "r²SCAN", "program": "dft", "energy_above_hull_meV_per_atom": 2, "band_gap_eV": 1.3, "band_gap_with_spin_orbit_eV": 1.31, "magnetic_order": "none"}, "notes_on_the_results": {"on_the_method": {"known_error": "In our tests on 13 compounds of Ru, Rh or Os without moments, to which it gave under 2.3 eV, HSE06's gap was always wider than the measured one, by 0.35 eV on average."}}, "run_times": {"this_property": ["HSE06 single point (18 atoms, 64 k-points): 26 s on 16 vCPUs (AMD EPYC).", "HSE06 single point with band energies (18 atoms, 16 k-points, bands at 1 k-point): 14 s on 16 vCPUs (AMD EPYC).", "HSE06+SOC single point with band energies (18 atoms, 16 k-points, bands at 1 k-point): 95 s on 16 vCPUs (AMD EPYC).", "Together these used 36 vCPU-minutes."]}}